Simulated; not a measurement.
{"step": "MoCl5* → MoCl4* + Cl*", "covered_by": "Mo*, 24 in the cell, or 19.4 a nm²", "face": "tetragonal MoSi₂(112)", "about": "Part of a network of reactions for the thermal atomic layer deposition of MoSi2 on itself. The slab was cut from the crystal at rev-vdW-DF2's lattice (a = 3.215, c = 7.867 Å), and is 8.3 Å thick, with its lowest 57% of atoms held and Si outermost. In rev-vdW-DF2 it had the lowest surface energy of 19 endings of 9 low-index faces that aren't polar, each in its smallest cell, at chemical potentials midway between those of the film's equilibria with its two neighbouring solids. In rev-vdW-DF2's tests of this slab with Cl, CO and an adatom, a finer k-mesh than the energies' moved an energy of adsorption by up to 0.02 eV (1.8%), a wider cell (where the site was the same) by 0.03 eV (2.3%), and more held layers by 0.09 eV (7.4%), where the percentages are of those energies' mean size. Its outer atoms shift off their symmetric places, in patterns that lie within 0.02 eV a cell of one another. The film is taken to be this form of the crystal, though it may grow in another, or be amorphous.", "method": "Plane-wave PAW DFT in our DFT code. rev-vdW-DF2 made the structures and vibrations, from starts that learned potentials proposed, and r²SCAN+rVV10, optB88-vdW and RPBE are single points on those structures. optB88-vdW is close kin to rev-vdW-DF2, so their agreement shows little. RPBE has no dispersion, so it binds large fragments too weakly, to the slab and to each other. A star marks what is adsorbed. Energies are electronic, with no zero-point energy unless they say so. PET-MAD ran with D3 dispersion. The slab is Mo24Si60, with its lowest 48 atoms held, in a cell of 1.24 nm² by 27.5 Å, with a dipole correction. Its k-mesh is 2×2 shifted for structures and 3×3 for energies, which are extrapolated from a Gaussian smearing of 0.2 eV. Each energy had a search for lower electronic states. rev-vdW-DF2's also tested for a magnet, and the other methods have spin only where it found one. In a bond or a structure the slab's atoms are marked (s) and the layer's (l), and z is from the slab's highest atom under the layer alone. Atoms count as bonded within 1.22 times the sum of their covalent radii plus 0.1 Å, and hollows of different stacking aren't told apart. Wavenumbers are with the slab held still, so by the reduced mass the stretch of a bond to one of its atoms is too low, by up to about half where that atom is much the lighter. The layer is held still too, so the stretch of a heavy atom's bond to one of its light atoms can be several times too low. The layer serves as the surface. Its atoms stay near their places in the lowest arrangement found in which all touch the slab, and none of the slab's moves by over about 1.8 Å. Each energy is taken against that layer alone. Whatever the equation names is added to the whole layer. Whether such a layer would form, or last at a process's temperature, isn't tested here. Each reactant and product is at its lowest found, in a cell of its own with the whole layer.", "the_layer_alone_in_rev-vdW-DF2": {"copies_by_their_bonds": {"Mo to 1 Si": 9, "Mo to 2 Mo and 5 Si": 6, "Mo to 1 Mo and 2 Si": 3, "Mo to 1 Mo and 3 Si": 3, "Mo to 2 Si": 3}, "contacts_of_bonding_length_between_copies": {"Mo–Mo": 73}}, "search": "The learned potential PET-MAD began 18 scans and 40 guesses with the bonds half made, and refined the lowest. DFT tried 3 of its lowest paths, and a lower one may exist. Moves between sites are taken to be faster than the step.", "known_errors": ["Against 15 barriers of small molecules on Ru, Rh, Ir and NiAl, derived from measurements (three are those of functionals that match molecular beams, one of them RPBE), the mean absolute error was 0.41 eV (46% of the mean size) in rev-vdW-DF2, 0.50 (55%) in r²SCAN+rVV10, 0.35 (39%) in optB88-vdW and 0.16 (18%) in RPBE. On average rev-vdW-DF2 put the 7 from the gas 0.56 eV (77%) too low, the 5 splittings on the surface 0.29 eV (31%) too low and the 3 recombinations 0.28 eV (22%) too high. In rev-vdW-DF2, 29 differences between them of over 0.2 eV (0.87 on average) were 58% off, and 86% had the right sign. So rev-vdW-DF2 missed our pass mark (0.2 eV and 25%, with differences under 50% off and 85% right in sign). RPBE met it. Trends between faces are barely tested. No measured case had a halogen, a precursor or a large ligand, or was on Mo or a silicide.", "In all 26 whole reactions that were checked against tabulated enthalpies (of metal halides, carbonyls and RuO₄), all four methods put the way from the gaseous precursor to the film too far uphill, by a mean 1.6 to 1.9 eV a molecule (47% to 57% of the mean size). Their spread doesn't show this error, and how it's shared among the steps is unknown.", "That check is of clean faces. Among spectators only two values were checked, water's binding among O on Ru and CO's barrier to burning among O on Rh (with 0.44 of a layer, against the measured 0.5), and the mean absolute error was 0.18 eV (20% of the mean size) in rev-vdW-DF2, 0.33 (37%) in r²SCAN+rVV10, 0.18 (21%) in optB88-vdW and 0.27 (30%) in RPBE. These are too few for a pass.", "A lower arrangement may exist. A fragment that is no step's reactant has seldom had such a start.", "Of 161 random states and tops on covered faces, a search twice as long from another seed found one lower by over 0.1 eV for 29 (18%), by 1.12 eV at most, and only a higher one for 25. It found one for 1 of the 2 that had none.", "In 14 random cases with no spin in the narrower cells, VASP's r²SCAN+rVV10 gave the saddles' heights over their two ends within 0.008 eV of this program's on average (1.0% of their mean size), and 0.04 eV at worst."], "outcome": "The top is a saddle that was converged on DFT's forces, with a negative curvature along its mode. DFT relaxations from its two sides gave the structures before and after it. Those could stop at 0.05 eV/Å, so either may be a shelf and no true minimum.", "top_above_the_reactants_eV": {"covered": {"rev-vdW-DF2": 0.19, "r²SCAN+rVV10": 0.26, "optB88-vdW": 0.28, "RPBE": 0.24, "range": "0.09 eV, 37% of their mean size (0.09 eV without RPBE)"}}, "top_above_the_free_molecule_eV": {"covered": {"rev-vdW-DF2": -8.06, "r²SCAN+rVV10": -8.7, "optB88-vdW": -8.04, "RPBE": -6.14, "range": "2.56 eV, 33% of their mean size (0.66 eV without RPBE)", "signs": "agree"}, "clean": {"rev-vdW-DF2": -3.4, "r²SCAN+rVV10": -3.79, "optB88-vdW": -3.44, "RPBE": -2.05}}, "top_above_the_products_eV": {"covered": {"rev-vdW-DF2": 1.92, "r²SCAN+rVV10": 2.21, "optB88-vdW": 1.96, "RPBE": 2.23, "range": "0.31 eV, 15% of their mean size (0.29 eV without RPBE)"}}, "reaction_energy_eV": {"covered": {"rev-vdW-DF2": -1.73, "r²SCAN+rVV10": -1.96, "optB88-vdW": -1.68, "RPBE": -1.99, "range": "0.31 eV, 17% of their mean size (0.28 eV without RPBE)", "signs": "agree"}}, "rise_of_the_top_from_the_clean_face_eV": {"rev-vdW-DF2": -4.66, "r²SCAN+rVV10": -4.91, "optB88-vdW": -4.6, "RPBE": -4.09, "range": "0.82 eV, 18% of their mean size (0.31 eV without RPBE)", "signs": "agree"}, "rates": {"about": "By transition-state theory, at kT/h over the highest in free energy of the top and the two sides, with no tunnelling, diffusion or count of equivalent paths. Where two fragments meet, a constant is per site, and is to be multiplied by both coverages. The adsorbate's atoms vibrate harmonically on a rigid slab, with imaginary modes and those under 50 cm⁻¹ raised to that, which understates the entropy of what is loosely bound. They leave out the layer's own vibrations and the entropy of its arrangements.", "°C": [200, 300, 400], "forward": {"rev-vdW-DF2_zero_point_change_to_the_top_eV": -0.01, "rev-vdW-DF2_prefactor_over_the_top_at_300_°C_per_s": "6.3e+12", "log10_rate_constant_per_s": {"rev-vdW-DF2": [10.8, 11.2, 11.4], "r²SCAN+rVV10": [10.2, 10.6, 11.0], "optB88-vdW": [10.0, 10.5, 10.8], "RPBE": [10.4, 10.8, 11.1], "range": [0.8, 0.7, 0.6], "range_without_RPBE": [0.8, 0.7, 0.6]}}, "backward": {"rev-vdW-DF2_zero_point_change_to_the_top_eV": -0.01, "rev-vdW-DF2_prefactor_over_the_top_at_300_°C_per_s": "3.0e+12", "log10_rate_constant_per_s": {"rev-vdW-DF2": [-7.9, -4.3, -1.8], "r²SCAN+rVV10": [-11.0, -6.9, -4.0], "optB88-vdW": [-8.2, -4.6, -2.0], "RPBE": [-11.1, -7.0, -4.1], "range": [3.2, 2.7, 2.3], "range_without_RPBE": [3.1, 2.6, 2.2]}}, "from_the_gas": {"about": "Of an ideal gas that is trapped at every collision, and then either leaves or takes this step, on 15 sites a nm².", "collisions_per_site_and_s_at_10_Pa": [4900.0, 4400.0, 4100.0], "log10_chance_per_collision": {"rev-vdW-DF2": [0.0, 0.0, 0.0], "r²SCAN+rVV10": [0.0, 0.0, 0.0], "optB88-vdW": [0.0, 0.0, 0.0], "RPBE": [0.0, 0.0, 0.0], "range": [0.0, 0.0, 0.0], "range_without_RPBE": [0.0, 0.0, 0.0]}}}, "in_rev-vdW-DF2": {"apart": {"MoCl5*": "Mo to 4 Mo; Cl to 3 Mo (×3); Cl to 2 Mo", "MoCl4*": "Mo to 3 Mo; Cl to 1 Mo (×4)", "Cl*": "Cl to 2 Mo"}, "along_the_path": {"before": {"eV_against_the_top_on_the_structures_mesh": 0.0, "parting_Mo1–Cl4_Å": 2.87, "bonded": "Mo to 4 Mo; Cl to 2 Mo (×2); Cl to 1 Mo (×2)"}, "top": {"eV_against_the_top_on_the_structures_mesh": 0.0, "parting_Mo1–Cl4_Å": 3.03, "bonded": "Mo to 4 Mo; Cl to 2 Mo (×2); Cl to 1 Mo (×2)"}, "after": {"eV_against_the_top_on_the_structures_mesh": -0.79, "parting_Mo1–Cl4_Å": 3.43, "bonded": "Mo to 4 Mo; Cl to 2 Mo (×2); Cl to 1 Mo; Cl to 3 Mo"}}, "at_the_top": {"bonds_to_the_slab_Å": {"Mo1–Mo(l)": [2.62, 2.69, 2.79, 3.15], "Cl3–Mo(l)": [2.49, 2.51], "Cl4–Mo(l)": [2.38, 2.59], "Cl5–Mo(l)": [2.39], "Cl6–Mo(l)": [2.43]}, "own_bonds_Å": {"Mo1–Cl2": 2.35, "Mo1–Cl3": 2.64, "Mo1–Cl5": 2.63, "Mo1–Cl6": 2.46}, "bader_charge_e": -1.82, "bader_charges_e": {"Mo1": 0.94, "Cl2": -0.53, "Cl3": -0.57, "Cl4": -0.55, "Cl5": -0.55, "Cl6": -0.56}, "work_function_eV": {"the_layer_alone": 4.26, "with_it": 5.25}, "wavenumbers_cm-1": "42 65 75 82 99 111 124 142 149 159 170 193 222 251 265 272 276 340", "structure_Å": "Mo1 0.00 0.00 4.14; Cl2 0.48 0.29 6.42; Cl3 -0.50 2.59 4.23; Cl4 2.98 -0.51 4.26; Cl5 0.38 -2.52 4.79; Cl6 -2.42 -0.18 4.56; Mo(l) 1.51 -0.75 2.14; Mo(l) 0.99 1.80 2.40; Mo(l) -0.81 0.67 1.17; Mo(l) -1.85 -1.24 2.45; Mo(l) -1.60 3.60 2.21; Mo(l) 4.15 -1.45 2.42; Mo(l) 0.59 -3.70 2.72"}}, "notes": ["Past the top further bonds part, to give MoCl3* + 2 Cl*, so the path doesn't end at the equation's products."], "doubts": ["Some of these results are doubtful; see the notes after them."], "notes_on_the_results": {"doubts": ["MoCl5* moves distant atoms of the slab or the layer by up to 0.5 Å, so its energy may include a change of the face itself.", "In rev-vdW-DF2 2 of 5 starts of MoCl5* didn't stay as they were. The lowest of those became MoCl2* + 3 Cl*, 2.96 eV below the given state, which may be short-lived.", "On PET-MAD 105 of 112 starts of MoCl5* broke up, so it may split as it lands. Its state is only the lowest that stayed whole.", "In rev-vdW-DF2 4 of 5 starts of MoCl4* didn't stay as they were. The lowest of those became MoCl2* + 2 Cl*, 1.33 eV below the given state, which may be short-lived.", "On PET-MAD 87 of 112 starts of MoCl4* broke up, so it may split as it lands. Its state is only the lowest that stayed whole.", "Cl* moves distant atoms of the slab or the layer by up to 0.88 Å, so its energy may include a change of the face itself.", "On a rigid slab the saddle has no imaginary mode, so its lowest one is left out of the rates."]}, "run_times": ["a search for a fragment's layers with the learned potential PET-MAD (112 atoms): 2,851 s on 16 vCPUs (AMD EPYC).", "anneals by molecular dynamics, and relaxations with a learned potential, and not DFT (108 atoms): 99 s on one shared H100.", "relaxations with a learned potential, and not DFT (108 atoms): 1 s on one shared H100.", "rev-vdW-DF2 relaxation of a slab in our DFT code, 5 runs (108 atoms): 120 to 416 s each on 16 vCPUs (AMD EPYC, Intel Xeon).", "rev-vdW-DF2 single point on a slab in our DFT code, with a search for lower electronic states, 4 runs (108 to 114 atoms): 69 to 537 s each on 16 vCPUs (AMD EPYC, Intel Xeon).", "a search for a fragment's poses with the learned potential PET-MAD (114 atoms): 2,847 s on 16 vCPUs (Intel Xeon).", "a search for a step's saddles with the learned potential PET-MAD (114 atoms): 2,592 s on 16 vCPUs (AMD EPYC).", "rev-vdW-DF2 search for a saddle and its ends in our DFT code, with the learned potential PET-MAD choosing the steps (114 atoms): 869 s on 16 vCPUs (AMD EPYC).", "r²SCAN+rVV10 single point on a slab in our DFT code, with a search for lower electronic states, 2 runs (108 to 114 atoms): 256 to 342 s each on 16 vCPUs (AMD EPYC).", "optB88-vdW single point on a slab in our DFT code, with a search for lower electronic states, 2 runs (108 to 114 atoms): 120 to 135 s each on 16 vCPUs (Intel Xeon).", "RPBE single point on a slab in our DFT code, with a search for lower electronic states, 2 runs (108 to 114 atoms): 173 to 181 s each on 16 vCPUs (Intel Xeon).", "rev-vdW-DF2 force constants of an adsorbate by finite differences in our DFT code (114 atoms): 1,188 s on 16 vCPUs (Intel Xeon)."]}